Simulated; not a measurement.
{"formula": "Y2Ru3RhSi4", "space_group": "P-4m2", "property": "relaxed structure and formation energy", "method": {"name": "r²SCAN", "program": "dft", "known_error": "On alloys and other crystals with few anions or none in our tests, it missed measured formation enthalpies by 0.05 eV per atom and volumes by 1.5% on average. Its competing phases and elements may have used any of our builds. Put on one zero, their energies agreed within 0.13 meV per atom in nine of ten, but about one magnetic run in fifty ended in another state."}, "notes": ["A learned potential took the relaxation's first steps, and DFT finished it. No distortion of lower symmetry was looked for, except any that an order of spins or orbitals brings, so the crystal may be unstable against one.", "The hull is built from a list of measured and predicted phases of these elements, in the same method. Most of those were relaxed by a learned potential and then loosely by DFT, which in a few left the potential's cell as it was.", "In our tests the cohesive energies of 22 transition metals missed by 0.4 eV per atom on average, and a compound carries its elements' errors in proportion.", "The states at the Fermi level are averaged over about 0.1 eV.", "A label such as Ru1 counts that element's sites, in the structure's order.", "The formation energy is relative to hcp Y (ferromagnetic in r²SCAN, unlike the real metal; the moments lower that metal by about 40 meV per Y atom), hcp Ru, fcc Rh and diamond Si.", "Our list of phases has no other structure of this formula, so none was compared."], "structure": {"cell": {"a": 4.133, "c": 9.642}, "sites": [["Y", "2g", 0, 0.5, 0.2462], ["Ru", "1a", 0, 0, 0], ["Ru", "1b", 0.5, 0.5, 0], ["Ru", "1c", 0.5, 0.5, 0.5], ["Rh", "1d", 0, 0, 0.5], ["Si", "2g", 0, 0.5, 0.6215], ["Si", "2g", 0, 0.5, 0.8823]], "relaxed_in": "r²SCAN", "before_relaxation": {"source": "a guess, made by putting other elements into another crystal's structure, and relaxing or resizing it with learned potentials", "space_group": "P-4m2", "cell": {"a": 4.124, "c": 9.648}, "sites": [["Y", "2g", 0, 0.5, 0.2471], ["Ru", "1a", 0, 0, 0], ["Ru", "1b", 0.5, 0.5, 0], ["Ru", "1c", 0.5, 0.5, 0.5], ["Rh", "1d", 0, 0, 0.5], ["Si", "2g", 0, 0.5, 0.6217], ["Si", "2g", 0, 0.5, 0.8813]]}}, "values": {"formation_energy_eV_per_atom": -1.039, "energy_above_hull_meV_per_atom": 0, "cohesive_energy_eV_per_atom": 6.16, "band_gap_eV": 0.0, "states_at_fermi_level_per_eV_per_atom": 0.38, "unenhanced_sommerfeld_coefficient_mJ_per_K2_per_mol_of_atoms": 0.9, "density_g_per_cm3": 7.02, "volume_Å3_per_atom": 16.47, "magnetic_order": "none", "dimensions_of_bonding": 3, "is_polar": false, "nearest_neighbours_Å": {"Ru–Si": 2.36, "Rh–Si": 2.38, "Y–Ru": 3.15}, "neighbours": {"Y": "6 Ru (4 at 3.15 and 2 at 3.20 Å), 8 Si (4 at 3.17 and 4 at 3.19 Å) and 2 Rh at 3.20 Å [1 more Si at 3.51 Å]", "Ru1 and Ru2": "4 Si at 2.36 Å, 4 Ru at 2.92 Å and 4 Y at 3.15 Å", "Ru3": "4 Si at 2.38 Å, 4 Rh at 2.92 Å and 4 Y at 3.20 Å", "Rh": "4 Si at 2.38 Å, 4 Ru at 2.92 Å and 4 Y at 3.20 Å", "Si1": "2 Ru at 2.38 Å, 2 Rh at 2.38 Å, 1 Si at 2.51 Å and 4 Y at 3.19 Å [1 more Y at 3.62 Å]", "Si2": "4 Ru at 2.36 Å, 1 Si at 2.51 Å and 4 Y at 3.17 Å [1 more Y at 3.51 Å]"}, "lowest_mixture_of_other_formulas": [{"formula": "YRu2Si2", "space_group": "I4/mmm", "share_of_atoms": 0.5, "formation_energy_eV_per_atom": -0.97, "structure_is_from": "the Materials Project"}, {"formula": "YRuRhSi2", "space_group": "I-4m2", "share_of_atoms": 0.5, "formation_energy_eV_per_atom": -1.107, "structure_is_by_analogy": true}], "energy_above_that_mixture_meV_per_atom": 0}, "notes_on_the_results": {"notes": ["The relaxed crystal is itself among the listed phases, one built by analogy with a form of Nd₂Ru₃RhSi₄.", "No lower state came from starting with parallel or opposed spins."]}, "run_times": {"relaxation_and_ground_state": ["The learned potential PET-MAD, first guess at the structure, which DFT may not use (10 atoms): 13 s on 4 vCPUs (AMD EPYC).", "r²SCAN single point, 10 runs: from 9 s (10 atoms, 216 k-points, light settings) to 38 s (20 atoms, 98 k-points, spin-polarised, light settings) on 4 vCPUs (AMD EPYC), summing to 2.9 min.", "r²SCAN single point, 2 runs (20 atoms, spin-polarised, light settings): 23 s (108 k-points) and 24 s (128 k-points) on 16 vCPUs (AMD EPYC).", "r²SCAN relaxation (10 atoms, 256 k-points, 5 steps): 10 s on 16 vCPUs (Intel Xeon).", "r²SCAN single point with band energies (10 atoms, 256 k-points, bands at 144 k-points): 14 s on 16 vCPUs (AMD EPYC).", "Together these used 31 vCPU-minutes."]}}